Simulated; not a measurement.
{"formula": "ScNbFe2", "space_group": "Fm-3m", "property": "Bader charges", "method": {"name": "r²SCAN, with Bader's analysis of the density", "program": "our DFT code", "known_error": "In our tests on over 100 crystals, our DFT code's and VASP's mean charges of an element differed by 0.01 e in the median, and by about 0.3 e at most, in perchlorates, where our DFT code's match a calculation with all the electrons."}, "notes": ["A Bader charge is not an oxidation state: in a salt it's usually smaller, and in an alloy it also counts how the atoms share the space.", "Our own script averages the atoms' charges, and gives any maximum of the density on a bond between two like atoms of a non-metal or metalloid to those atoms.", "Electrons between the atoms, as in an electride, count as an atom's unless the density has a maximum there.", "The remaining notes are on the crystal's structure and ground state.", "r²SCAN puts the magnetic metals Cr, Fe and Co too low in energy beside many of their compounds, so one that has been made can seem unstable, most of all where that element is among its competing phases.", "r²SCAN can give a metal moments that are too large, or that the real one lacks, and can choose the wrong order."], "caution": "The crystal's structure or ground state is in some doubt; see the notes after the results.", "structure": {"cell": {"a": 6.2}, "sites": [["Sc", "4a", 0, 0, 0], ["Nb", "4b", 0.5, 0.5, 0.5], ["Fe", "8c", 0.25, 0.25, 0.25]], "relaxed_in": "r²SCAN", "starting_structure": "a calculated one from the Alexandria database"}, "values": {"mean_charges_e": {"Sc": 1.43, "Nb": 0.51, "Fe": -0.97}, "mean_basin_volumes_Å3": {"Sc": 10.0, "Nb": 16.4, "Fe": 16.6}}, "ground_state": {"method": "r²SCAN", "program": "our DFT code", "energy_above_hull_meV_per_atom": 173, "magnetic_order": "antiferromagnetic"}, "notes_on_the_results": {"notes": ["The remaining notes are on the crystal's structure and ground state.", "In its magnetic order, a distortion strains the crystal by up to 0.6%, which is averaged out in the structure that is given."]}, "run_times": {"this_property": ["Our DFT code, r²SCAN single point with Bader charges (8 atoms, 720 k-points, spin-polarised): 3.0 min on 4 vCPUs (Intel Xeon)."]}}